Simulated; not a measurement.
{"formula": "K3Sc2USe6", "space_group": "C2/m", "property": "refractive index and optical absorption", "method": {"name": "r²SCAN+rVV10 by independent particles, moved to HSE06's gap, without excitons, local fields, phonons or spin–orbit coupling", "program": "dft", "known_error": "We have no test on magnets, and in our tests on 54 other crystals with direct gaps over 1.2 eV, it missed the refractive index measured below the gap by 3% on average."}, "notes": ["Spin–orbit coupling, which is left out, splits a partly filled f shell, and may change the gap and this spectrum markedly.", "The onsets share the error of HSE06's gap. We have no test on such magnets, and in our tests on four magnetic dioxides of actinides HSE06 missed the measured gap by 0.3 eV on average.", "The remaining notes are on the crystal's structure and ground state.", "A partly filled 5f shell has several states in r²SCAN, and a calculation can end in one that is up to 0.1 eV per atom above the lowest, with another gap and another ranking of the magnetic orders.", "The ground state's moments on uranium are the spins alone, without the orbital moments that spin–orbit coupling brings. The real moments on uranium, and their order, may be quite different, or they may vanish.", "r²SCAN puts the filled 5f levels of uranium too high and the empty ones too low, so the real gap may be much wider than r²SCAN's.", "r²SCAN+rVV10 can choose the wrong magnetic order, or give one to a crystal that really has none."], "caution": "Some of these results are doubtful; see the notes after them.", "values": {"refractive_index_at_long_wavelengths": 2.59, "electronic_permittivity": 6.7, "refractive_index_at_589_nm": 2.12, "refractive_index_at_589_nm_by_polarisation": {"at 29° from b": 1.97, "at 29° from a": 2.09, "nearly perpendicular to the ab plane": 2.3}, "birefringence_at_long_wavelengths": 0.488, "birefringence_at_589_nm": 0.326, "abbe_number": null, "onset_of_direct_absorption_at_1_per_μm_eV": 1.15, "onset_above_band_gap_eV": 0.02, "onset_of_direct_absorption_at_10_per_μm_eV": 1.31, "direct_absorption_at_589_nm_per_μm": 3.1, "efficiency_of_an_ideal_solar_cell_0.5_μm_thick_by_direct_absorption_percent": 29.4}, "structure": {"cell": {"a": 7.081, "b": 12.268, "c": 7.906, "beta": 107.45}, "sites": [["K", "2a", 0, 0, 0], ["K", "4g", 0, 0.3373, 0], ["Sc", "4h", 0, 0.1672, 0.5], ["U", "2d", 0, 0.5, 0.5], ["Se", "4i", 0.2159, 0, 0.7015], ["Se", "8j", 0.2435, 0.3243, 0.7028]], "relaxed_in": "r²SCAN+rVV10", "starting_structure": "a calculated one from the Alexandria database"}, "ground_state": {"method": "r²SCAN+rVV10", "program": "dft", "energy_above_hull_meV_per_atom": 13, "magnetic_order": "antiferromagnetic", "kind_of_order_is_decided_in_this_method": false}, "notes_on_the_results": {"notes": ["Every transition is moved up by 0.84 eV, which makes the least direct gap 1.14 eV, as in HSE06. The band gap in HSE06 is 1.12 eV, and without phonons nothing is absorbed between the two.", "The transition across r²SCAN+rVV10's least direct gap is weak: its Kane energy 2|p|²/m is 0.08 eV, as a mean over polarisations. The first transition at that point whose mean Kane energy is 1 eV or more lies 2.43 eV higher.", "The polarisations' onsets lie close together: their spread, from where one reaches 1 per μm to where all do, is 0.07 eV.", "Up to 8 eV, the mean ε₂, smoothed by 0.1 eV, has peaks of 5.2 at 1.4 eV, 8.3 at 4.0 eV and 6.8 at 5.5 eV.", "Light of 589 nm lies above the direct gap, so the index there is the real part of a complex one, which we haven't tested and which can change fast with the wavelength. The mean index rises by 0.0903 from 656 to 486 nm, for an Abbe number of 12.6, which doesn't count, since the crystal absorbs at or near those wavelengths.", "Sunlight (AM1.5G) offers 43.7 mA/cm² above the band gap of 1.12 eV, of which a film 500 nm thick on a mirror, with no reflection at its front, absorbs 38.5. With only the radiative loss of a perfect absorber with that gap, a film's efficiency would be 29.4%. That is as uncertain as the absorption near the edge.", "The shift exceeds the gap that it corrects, so the strength of the absorption near the edge is uncertain. Where that absorption is strong, the index is uncertain too, even at long wavelengths. In a magnet one shift for all transitions is crude, and those within an ion's own shell, which colour many such crystals, are missing. With uranium, spin–orbit coupling could lower the edge by anything from almost nothing to about 1.2 eV, and no value from this spectrum is corrected for that. If p, d or f levels of uranium form a band edge, spin–orbit coupling mixes them, which can brighten a weak or forbidden transition, though not one that parity forbids. r²SCAN+rVV10 misplaces the f levels of uranium, so the transitions from or to them are unreliable.", "The remaining notes are on the crystal's structure and ground state.", "The magnetic order is undecided, since the lowest states are too close to rank with confidence.", "The gap depends on the order: in r²SCAN+rVV10 and on the same k-points, another state, with a net moment of 3.0 μB per formula unit, has no gap."]}, "run_times": {"this_property": ["HSE06 single point with band energies, 2 runs (24 atoms, 12 k-points, bands at 7 k-points, spin-polarised): 49 to 55 min each on 32 vCPUs (Intel Xeon).", "PBEsol+U single point, 2 runs (24 atoms, 4 k-points, spin-polarised): 40 s to 6.1 min each on 4 vCPUs (Intel Xeon).", "PBEsol+U search for the lowest filling of the orbitals (24 atoms, 4 k-points, spin-polarised, light settings): 17 min on 4 vCPUs (Intel Xeon).", "r²SCAN+rVV10 single point with independent-particle optics, with its SCF unconverged, 4 runs (24 atoms, 144 k-points, spin-polarised): from 34 min (1 k-point for the optics, 75 empty bands) to 2.0 h (161 empty bands) on 16 vCPUs (Intel Xeon), summing to 4.5 h.", "r²SCAN+rVV10 single point with independent-particle optics, 2 runs (24 atoms, 144 k-points, spin-polarised): 78 min (1 k-point for the optics, 75 empty bands) and 4.6 h (161 empty bands, k·p interpolation between the k-points) on 32 vCPUs (Intel Xeon).", "Together these used 317 vCPU-hours."]}}